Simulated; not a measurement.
{"material": "TiAl(101) on Ta₂B(101) (CuAl₂ structure)", "family": "metal films on borides", "design": {"metal": "TiAl(101)", "substrate": "Ta2B(101)"}, "interface": "TiAl(101) on Ta₂B(101) (CuAl₂ structure)", "metal_structure": "L1₀", "model": "A clean film on a clean face, at 0 K. It is strained to a common cell with at least six of its atoms to a layer, and never to a smaller one or a multiple of that, even where the two lattices match, so it usually meets the face at many different sites. The work of adhesion is the work to part them, or twice the metal's surface energy if that is less. The contact angle follows from it by the Young–Dupré equation.", "method": "r²SCAN+rVV10 with PAW at 450 eV, in the DFT code. The learned potential PET-MAD searched for the face's reconstruction and the film's placing, and DFT relaxed the lowest that it found, with the ceramic's lower half held and the film's outer layers rigid. There is no dipole correction. Each material's crystal and surface energy, and an insulator's band edges, were calculated once beforehand, and aren't among this design's timed runs.", "check_against_measurements": {"summary": "The work of adhesion was compared with published wetting, mostly read at second hand (Samsonov 1973, Passerone 2006 and 2007, and others). Nearly all is of liquid drops, whose works were divided by 0.78, the median ratio of the liquids' measured tensions to the calculated surface energies. On 18 pairs, changes were 1.21 J/m² off, against 1.36 for predicting none. All 18 were calculated to wet fully, though 13 were measured at over 90°, perhaps on oxidised faces. Each value is then twice the metal's surface energy, whatever the substrate. With one disputed pair, Cu on TiB₂, the method is no better than predicting no change. The height is unchecked. Those pairs are all on TiB₂, ZrB₂ and HfB₂, so the other borides are unchecked, as are films of Sb, Bi and compounds.", "properties": {"work of adhesion": {"bar": "missed, with an error in a change of 1.21 J/m² where at most 0.45 was allowed, and 55% of signs right where 80% were needed", "least_change_taken_as_resolved": "1.3 J/m²"}}}, "warnings": ["The film is perfectly ordered, and none of its elements is let gather at a face. Its contact angle is only formal."], "work_of_adhesion_J_per_m2": 3.95, "work_to_part_J_per_m2": 3.95, "work_to_part_before_sides_relax_J_per_m2": 5.33, "work_to_part_by_PET_MAD_J_per_m2": 3.58, "given_back_as_sides_relax_J_per_m2": {"film": 1.19, "ceramic": 0.19}, "contact_angle_degrees": 22, "metal_surface_energy_J_per_m2": 2.05, "ceramic_surface_energy_mean_of_both_faces_J_per_m2": 3.65, "first_layer_above_highest_ceramic_atom_angstrom": 1.85, "first_layer_to_nearest_ceramic_atom": {"Al–Ta": {"least_angstrom": 2.54, "mean_angstrom": 2.72, "film_atoms": 6, "film_atoms_near_the_least": 5, "near_means_within_angstrom": 0.35}, "Al–B": {"least_angstrom": 2.3, "mean_angstrom": 3.22, "film_atoms": 6, "film_atoms_near_the_least": 1, "near_means_within_angstrom": 0.35}, "Ti–Ta": {"least_angstrom": 2.53, "mean_angstrom": 2.72, "film_atoms": 6, "film_atoms_near_the_least": 6, "near_means_within_angstrom": 0.35}, "Ti–B": {"least_angstrom": 2.54, "mean_angstrom": 2.58, "film_atoms": 6, "film_atoms_near_the_least": 6, "near_means_within_angstrom": 0.35}}, "in_the_top_angstrom_of_a_cell_of_the_bare_face": "2 Ta and 1 B", "area_angstrom2": 87.1, "film_principal_strains": [0.029, 0.0195], "angle_as_laid_between_film_shortest_in_plane_bond_and_face_shortest_repeat_degrees": 52.6, "k_mesh": [5, 2, 1], "crystals": ["Ta₂B is indexed in I4/mcm, with a = 5.775 Å, c = 4.853 Å, as DFT relaxed it. It started from the Crystallography Open Database's entry 1511330, which PET-MAD relaxed first.", "TiAl is indexed in P4/mmm, with a = 2.806 Å, c = 4.057 Å, as DFT relaxed it. It started from the Materials Project's entry mp-1953, which PET-MAD relaxed first."], "structure_relaxed_by_PET_MAD": {"cell_angstrom": [[3.511, 4.586, 0.0], [-11.979, 9.171, 0.0], [0.0, 0.0, 29.737]], "elements": ["Ta", "Ta", "Ta", "Ta", "B", "B", "B", "B", "Ta", "Ta", "Ta", "Ta", "Ta", "Ta", "Ta", "Ta", "B", "B", "B", "B", "Ta", "Ta", "Ta", "Ta", "Ta", "Ta", "Ta", "Ta", "B", "B", "B", "B", "Ta", "Ta", "Ta", "Ta", "Ta", "Ta", "Ta", "Ta", "B", "B", "B", "B", "Ta", "Ta", "Ta", "Ta", "Ta", "Ta", "Ta", "Ta", "B", "B", "B", "B", "Ta", "Ta", "Ta", "Ta", "Ta", "Ta", "Ta", "Ta", "B", "B", "B", "B", "Ta", "Ta", "Ta", "Ta", "Ti", "Ti", "Ti", "Ti", "Ti", "Ti", "Al", "Al", "Al", "Al", "Al", "Al", "Ti", "Ti", "Ti", "Ti", "Ti", "Ti", "Al", "Al", "Al", "Al", "Al", "Al", "Ti", "Ti", "Ti", "Ti", "Ti", "Ti", "Al", "Al", "Al", "Al", "Al", "Al", "Ti", "Ti", "Ti", "Ti", "Ti", "Ti", "Al", "Al", "Al", "Al", "Al", "Al"], "positions_angstrom": [[-3.251, 8.539, 5.5], [-8.001, 8.539, 5.5], [2.738, 3.954, 5.5], [-2.012, 3.954, 5.5], [-5.694, 8.023, 5.976], [-10.444, 8.023, 5.976], [0.295, 3.438, 5.976], [-4.455, 3.438, 5.976], [-4.429, 5.758, 6.018], [-5.669, 10.343, 6.018], [-10.419, 10.343, 6.018], [0.321, 5.758, 6.018], [-2.055, 6.34, 7.234], [-6.805, 6.34, 7.234], [-8.044, 10.926, 7.234], [-0.816, 1.755, 7.234], [-6.669, 8.757, 7.446], [-11.419, 8.757, 7.446], [-0.68, 4.171, 7.446], [-5.43, 4.171, 7.446], [-4.363, 8.269, 7.908], [-9.113, 8.269, 7.908], [1.626, 3.683, 7.908], [-3.124, 3.683, 7.908], [-4.492, 5.802, 9.08], [-5.731, 10.388, 9.08], [-10.481, 10.388, 9.08], [0.258, 5.802, 9.08], [-2.155, 5.293, 9.565], [-6.905, 5.293, 9.565], [-8.145, 9.879, 9.565], [-0.916, 0.708, 9.565], [-2.101, 7.669, 9.727], [-6.851, 7.669, 9.727], [-8.09, 12.255, 9.727], [-0.862, 3.084, 9.727], [-4.506, 8.221, 11.032], [-9.252, 8.217, 11.032], [1.486, 3.625, 10.982], [-3.276, 3.629, 11.008], [-3.184, 6.037, 11.122], [-4.418, 10.626, 11.125], [-9.158, 10.614, 11.099], [1.575, 6.025, 11.076], [-5.612, 5.559, 11.654], [-6.852, 10.15, 11.662], [0.376, 0.966, 11.617], [-0.872, 5.555, 11.618], [-2.234, 7.68, 12.828], [-6.998, 7.689, 12.845], [-8.244, 12.275, 12.789], [-1.033, 3.086, 12.739], [-4.692, 7.196, 13.367], [-5.958, 11.809, 13.4], [1.28, 2.611, 13.277], [0.056, 7.164, 13.316], [-3.325, 4.994, 13.472], [-4.587, 9.634, 13.494], [-9.336, 9.661, 13.467], [1.425, 5.032, 13.348], [-5.721, 5.551, 14.805], [-7.0, 10.214, 14.88], [0.257, 1.033, 14.794], [-0.949, 5.481, 14.749], [-5.665, 7.97, 14.889], [-7.006, 12.618, 14.855], [0.253, 3.38, 14.625], [-0.895, 7.903, 14.921], [-3.319, 7.337, 15.291], [-8.131, 7.541, 15.324], [-9.489, 12.154, 15.244], [-2.107, 2.647, 15.242], [-14.487, 20.783, 17.269], [-11.221, 18.341, 16.796], [-18.244, 23.644, 16.81], [-12.989, 23.274, 16.636], [-9.072, 20.299, 17.24], [-16.311, 25.921, 17.207], [-11.862, 20.687, 17.798], [-8.306, 17.096, 16.911], [-15.674, 23.202, 17.512], [-13.85, 18.118, 17.299], [-9.613, 14.557, 17.172], [-17.3, 21.037, 17.753], [-12.057, 18.634, 19.575], [-8.025, 15.428, 19.522], [-15.933, 21.652, 19.831], [-10.154, 20.884, 19.745], [-6.3, 17.727, 19.494], [-14.245, 23.934, 19.714], [-13.2, 21.319, 19.778], [-9.153, 18.186, 19.461], [-17.113, 24.297, 19.55], [-14.948, 18.97, 19.575], [-10.847, 15.914, 19.523], [-18.838, 22.048, 19.654], [-13.306, 19.572, 21.929], [-9.313, 16.514, 21.929], [-17.299, 22.628, 21.929], [-11.55, 21.864, 21.929], [-7.557, 18.807, 21.929], [-15.543, 24.921, 21.929], [-14.424, 22.246, 21.929], [-10.432, 19.189, 21.929], [-18.417, 25.303, 21.929], [-16.18, 19.954, 21.929], [-12.187, 16.896, 21.929], [-20.173, 23.011, 21.929], [-14.598, 20.561, 24.237], [-10.605, 17.504, 24.237], [-18.591, 23.618, 24.237], [-12.842, 22.854, 24.237], [-8.85, 19.796, 24.237], [-16.835, 25.911, 24.237], [-11.724, 20.179, 24.237], [-7.731, 17.122, 24.237], [-15.717, 23.236, 24.237], [-13.479, 17.886, 24.237], [-9.486, 14.829, 24.237], [-17.472, 20.943, 24.237]]}, "structure_relaxed_by_DFT": {"cell_angstrom": [[3.511, 4.586, 0.0], [-11.979, 9.171, 0.0], [0.0, 0.0, 29.737]], "elements": ["Ta", "Ta", "Ta", "Ta", "B", "B", "B", "B", "Ta", "Ta", "Ta", "Ta", "Ta", "Ta", "Ta", "Ta", "B", "B", "B", "B", "Ta", "Ta", "Ta", "Ta", "Ta", "Ta", "Ta", "Ta", "B", "B", "B", "B", "Ta", "Ta", "Ta", "Ta", "Ta", "Ta", "Ta", "Ta", "B", "B", "B", "B", "Ta", "Ta", "Ta", "Ta", "Ta", "Ta", "Ta", "Ta", "B", "B", "B", "B", "Ta", "Ta", "Ta", "Ta", "Ta", "Ta", "Ta", "Ta", "B", "B", "B", "B", "Ta", "Ta", "Ta", "Ta", "Ti", "Ti", "Ti", "Ti", "Ti", "Ti", "Al", "Al", "Al", "Al", "Al", "Al", "Ti", "Ti", "Ti", "Ti", "Ti", "Ti", "Al", "Al", "Al", "Al", "Al", "Al", "Ti", "Ti", "Ti", "Ti", "Ti", "Ti", "Al", "Al", "Al", "Al", "Al", "Al", "Ti", "Ti", "Ti", "Ti", "Ti", "Ti", "Al", "Al", "Al", "Al", "Al", "Al"], "positions_angstrom": [[-3.251, 8.539, 5.5], [-8.001, 8.539, 5.5], [2.738, 3.954, 5.5], [-2.012, 3.954, 5.5], [-5.694, 8.023, 5.976], [-10.444, 8.023, 5.976], [0.295, 3.438, 5.976], [-4.455, 3.438, 5.976], [-4.429, 5.758, 6.018], [-5.669, 10.343, 6.018], [-10.419, 10.343, 6.018], [0.321, 5.758, 6.018], [-2.055, 6.34, 7.234], [-6.805, 6.34, 7.234], [-8.044, 10.926, 7.234], [-0.816, 1.755, 7.234], [-6.669, 8.757, 7.446], [-11.419, 8.757, 7.446], [-0.68, 4.171, 7.446], [-5.43, 4.171, 7.446], [-4.363, 8.269, 7.908], [-9.113, 8.269, 7.908], [1.626, 3.683, 7.908], [-3.124, 3.683, 7.908], [-4.492, 5.802, 9.08], [-5.731, 10.388, 9.08], [-10.481, 10.388, 9.08], [0.258, 5.802, 9.08], [-2.155, 5.293, 9.565], [-6.905, 5.293, 9.565], [-8.145, 9.879, 9.565], [-0.916, 0.708, 9.565], [-2.101, 7.669, 9.727], [-6.851, 7.669, 9.727], [-8.09, 12.255, 9.727], [-0.862, 3.084, 9.727], [-4.504, 8.236, 11.015], [-9.248, 8.23, 11.006], [1.489, 3.643, 10.958], [-3.277, 3.652, 10.984], [-3.217, 6.07, 11.16], [-4.447, 10.652, 11.161], [-9.19, 10.644, 11.126], [1.543, 6.051, 11.091], [-5.636, 5.551, 11.639], [-6.87, 10.138, 11.64], [0.349, 0.956, 11.588], [-0.895, 5.55, 11.599], [-2.192, 7.681, 12.829], [-6.956, 7.691, 12.846], [-8.207, 12.265, 12.777], [-1.013, 3.08, 12.718], [-4.65, 7.165, 13.308], [-5.922, 11.791, 13.342], [1.294, 2.577, 13.211], [0.098, 7.134, 13.221], [-3.306, 4.951, 13.471], [-4.57, 9.591, 13.486], [-9.329, 9.625, 13.452], [1.431, 5.01, 13.327], [-5.711, 5.56, 14.772], [-7.001, 10.235, 14.822], [0.251, 1.017, 14.736], [-0.924, 5.481, 14.689], [-5.657, 7.971, 14.887], [-6.998, 12.641, 14.85], [0.251, 3.355, 14.586], [-0.901, 7.933, 14.981], [-3.302, 7.328, 15.254], [-8.097, 7.506, 15.281], [-9.482, 12.139, 15.174], [-2.114, 2.613, 15.201], [-14.499, 20.736, 17.251], [-11.346, 18.438, 16.55], [-18.212, 23.566, 16.644], [-13.002, 23.235, 16.595], [-9.076, 20.292, 17.186], [-16.406, 25.926, 17.177], [-11.894, 20.672, 17.758], [-8.292, 17.112, 16.881], [-15.7, 23.18, 17.449], [-13.87, 18.093, 17.27], [-9.632, 14.577, 17.139], [-17.373, 20.972, 17.673], [-12.09, 18.611, 19.514], [-8.063, 15.413, 19.477], [-15.981, 21.626, 19.752], [-10.194, 20.875, 19.694], [-6.354, 17.735, 19.465], [-14.292, 23.904, 19.66], [-13.24, 21.289, 19.725], [-9.182, 18.175, 19.427], [-17.153, 24.272, 19.489], [-14.972, 18.951, 19.532], [-10.888, 15.887, 19.476], [-18.877, 22.019, 19.597], [-13.348, 19.554, 21.862], [-9.355, 16.496, 21.862], [-17.341, 22.61, 21.862], [-11.593, 21.846, 21.862], [-7.6, 18.789, 21.862], [-15.586, 24.903, 21.862], [-14.467, 22.228, 21.862], [-10.474, 19.171, 21.862], [-18.46, 25.285, 21.862], [-16.222, 19.936, 21.862], [-12.229, 16.878, 21.862], [-20.215, 22.993, 21.862], [-14.64, 20.543, 24.17], [-10.647, 17.486, 24.17], [-18.633, 23.6, 24.17], [-12.885, 22.836, 24.17], [-8.892, 19.778, 24.17], [-16.878, 25.893, 24.17], [-11.766, 20.161, 24.17], [-7.773, 17.104, 24.17], [-15.759, 23.218, 24.17], [-13.521, 17.868, 24.17], [-9.528, 14.811, 24.17], [-17.514, 20.925, 24.17]]}, "run_times": ["search of a film's placings with PET-MAD (120 atoms): 118 s on 16 vCPUs (AMD EPYC).", "r²SCAN+rVV10 relaxation of a slab, 5 runs (48 to 120 atoms): 73 to 1,173 s each on 16 vCPUs (AMD EPYC, Intel Xeon)."]}